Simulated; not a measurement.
{"formula": "Sc4AuC3", "space_group": "P6_3/mmc", "property": "orbital make-up of the electronic states", "method": {"name": "r²SCAN, with Löwdin's projections of the states", "program": "our DFT code", "known_error": "In our tests on 61 crystals, our DFT code and VASP agreed within 0.05 eV on a centre and 1 point on a share nine times in ten, but another choice of orbitals often changes a share by 10 to 60% of itself, and typically moves a centre by 0.1 eV, or by 0.3 for an early metal's d and 0.7 for a metal's p."}, "notes": ["Our DFT code projects the states on free atoms' orbitals, made orthogonal by Löwdin's method, and our own script averages over energy, so counts and shares are approximate.", "A shell's centre is the mean energy of the middle 80% of its filled states, over all its element's atoms, and its marks are the means around their 10% and 90% points. Its count includes its share of the bonds, so a formally empty shell has one too.", "Energies are from the Fermi level, and states are counted down to −12 eV, or −17 for Sc 3d and C 2p. A shell may have gaps between its marks, so its centre is a mean and needn't be a level. Weight in a distant band can pull a mark far out, and the centre too.", "Densities of states are of both spins, and are converged to about 5%, except beside narrow peaks and in dips. Those at the Fermi level are averaged over about 0.1 eV, so beside a steep edge they take in its tail.", "The rest of the states lies in shells that aren't named, such as most elements' outer s, or in no orbital, as between the atoms. Most metals' empty p shells aren't projected on, so their neighbours' counts and shares take in part of that weight.", "The d shell of Sc is wide enough to take in part of the neighbours' states, so its weight in the filled states and at the Fermi level can be too high.", "These states are calculated without spin–orbit coupling, which would split Au 5d."], "structure": {"cell": {"a": 3.342, "c": 24.596}, "sites": [["Sc", "4e", 0, 0, 0.158], ["Sc", "4f", "1/3", "2/3", 0.0554], ["Au", "2c", "1/3", "2/3", 0.25], ["C", "2a", 0, 0, 0], ["C", "4f", "1/3", "2/3", 0.615]], "relaxed_in": "r²SCAN", "starting_structure": "a calculated one from the Open Quantum Materials Database"}, "values": {"filled_shells": {"Sc 3d": {"electrons_per_atom": 1.7, "centre_eV": null, "lower_mark_eV": null, "upper_mark_eV": -0.5}, "Au 5d": {"electrons_per_atom": 9.7, "centre_eV": -4.54, "lower_mark_eV": -5.2, "upper_mark_eV": -3.4}, "C 2p": {"electrons_per_atom": 3.4, "centre_eV": -1.32, "lower_mark_eV": -2.7, "upper_mark_eV": -0.5}}, "states_at_the_fermi_level_per_eV_per_atom": 0.31, "mean_states_per_eV_per_atom_in_ranges_from_the_fermi_level": {"−1.5 to 0 eV": 0.94, "−0.3 to 0 eV": 0.36, "0 to 0.3 eV": 0.31, "0 to 1.5 eV": 0.35}, "shares_at_the_fermi_level_percent": {"C 2p": 62, "Sc 3d": 33, "the rest": 5}, "states_at_the_fermi_level_per_eV_per_atom_of_its_element": {"Sc 3d": 0.2, "Au 5d": 0.011, "C 2p": 0.51}}, "ground_state": {"method": "r²SCAN", "program": "our DFT code", "energy_above_hull_meV_per_atom": 99, "magnetic_order": "none"}, "notes_on_the_results": {"notes": ["Part of Sc 3d lies far down, among the s bands, which pull its lower mark down to −7.6 eV, and can pull its centre too, which comes out at −1.93 eV, so neither is given as a value.", "Within 1.5 eV of the Fermi level the density of states, per eV and atom and averaged over about 0.1 eV, is highest (1.80) at −0.90 eV. It stays above half of that from −1.13 to −0.48 eV. Within 1.5 eV of the Fermi level it is lowest (0.086) at +0.70 eV."]}, "run_times": {"this_property": ["Our DFT code, r²SCAN single point with density of states (16 atoms, 432 k-points, 1,587-point k-mesh for the density of states): 20 s on 16 vCPUs (Intel Xeon)."]}}